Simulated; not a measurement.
{"formula": "ZrSnGe2O7", "space_group": "C2", "property": "surface energy and band edges", "of": {"face": "(1 1 0)", "terminations": ["O, with O at 0.20 Å and Zr at 0.41 Å beneath it as cut", "O, with O at 0.51 Å and Sn at 0.93 Å beneath it as cut"]}, "method": {"name": "r²SCAN on a slab", "program": "dft"}, "notes": ["The cut breaks 7.3 Zr–O (2.05 to 2.22 Å) and 3.7 Sn–O (2.23 Å) bonds per nm², besides 3.7 Sn–O (2.70 Å) contacts, for the two new faces together.", "The slab's two sides differ, so its energy and stress are their means, and any pair of numbers is in the order of the terminations.", "The slab is bare and stoichiometric. A learned potential (PET-OMat) chose its cut.", "The values leave out spin–orbit coupling.", "The remaining notes are on the crystal's structure and ground state.", "The gap in r²SCAN is typically 20 to 30% too narrow, by our tests."], "caution": "Some of these results are doubtful; see the notes after them.", "values": {"mean_surface_energy_J_per_m2": null, "ionisation_energy_eV": null, "electron_affinity_eV": null}, "structure": {"cell": {"a": 7.2, "b": 8.723, "c": 4.869, "beta": 100.3}, "sites": [["Zr", "2a", 0, 0, 0], ["Sn", "2a", 0, 0.4004, 0], ["Ge", "4c", 0.2196, 0.6837, 0.432], ["O", "2b", 0, 0.6179, 0.5], ["O", "4c", 0.1255, 0.1995, 0.2478], ["O", "4c", 0.1892, 0.849, 0.2248], ["O", "4c", 0.1984, 0.0336, 0.7517]], "relaxed_in": "r²SCAN", "starting_structure": "a calculated one from the Open Quantum Materials Database", "slab": {"atoms": 33, "thickness_A": 16.5, "surface_cell": {"a": 4.87, "b": 5.66, "gamma": 83.5}}}, "ground_state": {"method": "r²SCAN", "program": "dft", "energy_above_hull_meV_per_atom": 94, "magnetic_order": "none"}, "notes_on_the_results": {"notes": ["As cut, the slab has an electric field inside, from a polar cut or from charge that passes between its sides, and it wasn't relaxed. Another termination of this face needn't have one. Such a field tilts a slab's levels, and makes its energy depend on its thickness. So its figures are unreliable, and none is given as a value."], "on_the_method": {"known_error": "None applies, since it gives no value."}}, "run_times": {"this_property": ["The learned potential PET-OMat, first guess at the structure, which DFT may not use (11 atoms): 11 s on 4 vCPUs (AMD EPYC).", "The learned potential PET-OMat, screening and relaxations of candidate slabs, 5 runs (at most 128 atoms): from 1.9 min (1 face) to 7.4 min (12 faces) on 16 vCPUs (AMD EPYC), summing to 16 min.", "r²SCAN single point, 21 runs: from 17 s (33 atoms, 20 k-points, cell with vacuum) to 5.3 min (55 atoms, 80 k-points, cell with vacuum) on 16 vCPUs, summing to 31 min.", "r²SCAN single point, 7 runs: from 15 s (11 atoms, 84 k-points) to 57 s (33 atoms, 6 k-points, cell with vacuum) on 4 vCPUs, summing to 3.0 min.", "r²SCAN relaxation in a fixed cell, 4 runs (cell with vacuum): from 17 s (33 atoms, 8 k-points, 7 steps) to 3.0 min (110 atoms, 6 k-points, 11 steps) on 16 vCPUs, summing to 4.5 min.", "r²SCAN single point with band energies, 2 runs (cell with vacuum): 39 s (55 atoms, 15 k-points, bands at 22 k-points) and 2.3 min (110 atoms, 9 k-points, bands at 20 k-points) on 16 vCPUs (AMD EPYC).", "r²SCAN single point with band energies, 2 runs (11 atoms, bands at 1 k-point): 11 s (36 k-points) and 11 s (54 k-points) on 4 vCPUs (Intel Xeon).", "HSE06 single point with band energies (11 atoms, 36 k-points, bands at 5 k-points): 16 s on 16 vCPUs (Intel Xeon).", "HSE06 single point (33 atoms, 6 k-points, cell with vacuum): 38 s on 16 vCPUs (AMD EPYC).", "Together these used 15 vCPU-hours.", "These runs were for 7 cuts of its faces together."]}}